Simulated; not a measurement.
{"formula": "TbErAg2Se4", "space_group": "Cmm2", "property": "point defect", "of": {"defect": "Ag vacancy"}, "method": {"name": "DD-RSH-CAM supercell at one k-point, with the atoms held where r²SCAN left them after a search in PBEsol, and corrected for its size", "program": "VASP 6.6.1, with our DFT code for the band gap and the permittivities, and pydefect 0.10.1 for the correction"}, "notes": ["Charges from +1 to −1 were calculated, in a supercell of 48 atoms whose images lie 9.6 Å apart. There, at one mean-value k-point, away from Γ, VASP relaxed eight defect structures with PBEsol, and then, with r²SCAN, the best at each charge that the defect held. A relaxation stops, often at its first step in the second functional, once it is predicted to gain under 4 meV more in the first or 8 meV in the second, and that gain is counted. One that runs out of steps may have up to 50 meV left. The size correction (after Kumagai and Oba) uses a static permittivity of 17.3 to 17.9 by axis.", "A shallow level's depth isn't the hybrid's own, since the model takes its mass and permittivity from the study in r²SCAN.", "The remaining notes are on the crystal's structure and ground state.", "Tb and Er are calculated as trivalent, with their 4f electrons held in the core, so those moments and levels are left out. Their PAW files are pslibrary's, regenerated with an added f projector that was set by agreement with VASP.", "r²SCAN puts Cu's and Ag's filled d levels too high, so such a compound's gap is typically 0.6 to 1.1 eV too narrow, and can close."], "caution": "Some of these results are doubtful; see the notes after them.", "values": {"host_band_gap_eV": 2.06, "stable_charges": [0, -1], "transition_levels": [{"charges": "0/-1", "above_valence_band_eV": 0.02, "below_conduction_band_eV": 2.03, "kind": "shallow acceptor"}]}, "structure": {"cell": {"a": 9.553, "b": 9.552, "c": 4.262}, "sites": [["Ag", "4c", 0.25, 0.25, 0], ["Tb", "2a", 0, 0, 0.2108], ["Er", "2b", 0, 0.5, 0.7845], ["Se", "4d", 0.204, 0, 0.7191], ["Se", "4e", 0, 0.3005, 0.2757]], "relaxed_in": "r²SCAN", "starting_structure": "a calculated one from the Open Quantum Materials Database"}, "ground_state": {"method": "r²SCAN", "program": "our DFT code", "energy_above_hull_meV_per_atom": 0, "magnetic_order_without_4f_moments": "none"}, "notes_on_the_results": {"notes": ["VASP then ran DD-RSH-CAM on two of the defect's structures and on the perfect cell, with the atoms held. Those are the states that were stable in r²SCAN or might become so, and the hybrid hasn't tested any other charge. The valence-band top is the perfect cell's highest level, moved by r²SCAN's step from its k-point to the true top, and the gap of 2.1 eV is DD-RSH-CAM's by our DFT code. The 4f electrons of Tb and Er are held in the core, so any band edge, level or trapping that they would bring is left out. DD-RSH-CAM's share of exact exchange falls from 100% at short range to 13% at long range, which is the inverse of the crystal's electronic permittivity, and is half way between at 0.4 Å.", "As the Fermi level rises through the gap, the defect's charge goes from 0 to −1. (0/−1) is shallow: no deeper state of its hole was found, and a hydrogen-like model with a calculated band mass of 0.56 free-electron masses binds it by roughly 0.024 eV. No positive state was found to be stable in the gap.", "Counting from the valence-band top, the study from r²SCAN's energies, in HSE06's gap of 1.8 eV, has (0/−1) shallow, about 0.024 eV from the valence-band top by a hydrogen-like model.", "At a charge of −1, its 4 nearest Se (at first 2.71 Å away) move about 0.05 Å inwards.", "In DD-RSH-CAM some of the charge is in a band at a charge of 0, so that state is left out.", "These further numbers aren't settled. A state at a charge of 0 isn't counted, since some of the charge is in a band. If it is counted, then by DD-RSH-CAM's own states, at 0 and −1, (0/−1) lies 0.06 eV above the valence-band top. The energy of so spread a hole depends on the cell. At its one k-point, the perfect crystal's highest filled level lies 0.31 eV below the valence-band top, and the hole gains up to 0.22 eV by exchange with itself."], "on_the_method": {"known_error": "This sort of defect wasn't checked systematically, but donors' levels deeper than 0.1 eV were 0.4 eV from measured ones on average, and anion vacancies' 0.2 eV."}}, "run_times": {"this_property": ["Our DFT code, r²SCAN DFPT permittivity and Born charges with their ground state (8 atoms, 128 k-points, 1,024-point k-mesh for the field's response in a reduced basis): 2.5 min on 16 vCPUs (AMD EPYC).", "Our DFT code, RPA@r²SCAN dielectric matrix at one q-point with its ground state (8 atoms, 2 k-points, 811 empty bands, 150 eV screening cutoff): 8 s on 16 vCPUs (AMD EPYC).", "Our DFT code, DD-RSH-CAM single point (8 atoms, 105 k-points): 2.8 min on 16 vCPUs (Intel Xeon).", "Our DFT code, DD-RSH-CAM's screened stand-in single point with band energies (8 atoms, 105 k-points, bands at 3 k-points): 98 s on 16 vCPUs (AMD EPYC).", "Our DFT code, r²SCAN single point (8 atoms, 48 k-points): 22 s on 4 vCPUs (Intel Xeon).", "Our DFT code, HSE06 single point with band energies (8 atoms, 105 k-points, bands at 3 k-points): 94 s on 16 vCPUs (AMD EPYC).", "Our DFT code, r²SCAN single point with band energies (8 atoms, 108 k-points, bands at 4 k-points): 29 s on 4 vCPUs (Intel Xeon).", "Our DFT code, r²SCAN DFPT Γ-point phonons, permittivity and Born charges with their ground state (8 atoms, 128 k-points, 1,024-point k-mesh for the field's response in a reduced basis): 8.3 min on 16 vCPUs (Intel Xeon).", "pydefect, finite-size charge corrections, 8 runs: 2 s each on 4 vCPUs, summing to 16 s.", "Its runs, timed or not, include those on the perfect crystal, and the semilocal search for the defect's structures."]}}